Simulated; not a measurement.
{"formula": "Mn2Pt9Ga", "space_group": "P4/mmm", "property": "Bader charges", "method": {"name": "r²SCAN, with Bader's analysis of the density", "program": "our DFT code", "known_error": "In our tests on over 100 crystals, our DFT code's and VASP's mean charges of an element differed by 0.01 e in the median, and by about 0.3 e at most, in perchlorates, where our DFT code's match a calculation with all the electrons."}, "notes": ["A Bader charge is not an oxidation state: in a salt it's usually smaller, and in an alloy it also counts how the atoms share the space.", "Our own script averages the atoms' charges, and gives any maximum of the density on a bond between two like atoms of a non-metal or metalloid to those atoms.", "Electrons between the atoms, as in an electride, count as an atom's unless the density has a maximum there.", "The values leave out spin–orbit coupling.", "The remaining notes are on the crystal's structure and ground state.", "r²SCAN can give a metal moments that are too large, or that the real one lacks, and can choose the wrong order."], "structure": {"cell": {"a": 3.915, "c": 11.699}, "sites": [["Mn", "2g", 0, 0, 0.333], ["Pt", "1c", 0.5, 0.5, 0], ["Pt", "2e", 0, 0.5, 0.5], ["Pt", "2h", 0.5, 0.5, 0.3324], ["Pt", "4i", 0, 0.5, 0.166], ["Ga", "1a", 0, 0, 0]], "relaxed_in": "r²SCAN", "starting_structure": "a calculated one from the Alexandria database"}, "values": {"mean_charges_e": {"Mn": 1.13, "Pt": -0.36, "Ga": 1.0}, "mean_basin_volumes_Å3": {"Mn": 9.6, "Pt": 16.7, "Ga": 10.2}}, "ground_state": {"method": "r²SCAN", "program": "our DFT code", "energy_above_hull_meV_per_atom": 11, "magnetic_order": "ferromagnetic"}, "run_times": {"this_property": ["Our DFT code, r²SCAN single point with Bader charges (12 atoms, 648 k-points, spin-polarised): 26 s on 16 vCPUs (AMD EPYC)."]}}